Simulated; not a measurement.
{"formula": "HoMo6S8", "space_group": "R-3", "property": "Bader charges", "method": {"name": "r²SCAN, with Bader's analysis of the density", "program": "our DFT code", "known_error": "In our tests on ten compounds of lanthanides with 4f in the core, our DFT code's charge on the lanthanide was 0.03 to 0.08 e higher than VASP's, and no other element's differed by more."}, "notes": ["A Bader charge is not an oxidation state: in a salt it's usually smaller, and in an alloy it also counts how the atoms share the space.", "Our own script averages the atoms' charges, and gives any maximum of the density on a bond between two like atoms of a non-metal or metalloid to those atoms.", "Electrons between the atoms, as in an electride, count as an atom's unless the density has a maximum there.", "The remaining notes are on the crystal's structure and ground state.", "Ho is calculated as trivalent, with its 4f electrons held in the core, so their moment and levels are left out. Its PAW file is pslibrary's, regenerated with an added f projector that was set by agreement with VASP."], "values": {"mean_charges_e": {"Ho": 2.02, "Mo": 0.98, "S": -0.99}, "mean_basin_volumes_Å3": {"Ho": 16.2, "Mo": 13.2, "S": 22.0}}, "structure": {"cell": {"a": 9.121, "c": 11.3}, "sites": [["Ho", "3a", 0, 0, 0], ["Mo", "18f", 0.0182, 0.1758, 0.4022], ["S", "6c", 0, 0, 0.2377], ["S", "18f", 0.0027, 0.6219, 0.7488]], "relaxed_in": "r²SCAN", "starting_structure": "a measured one from the Crystallography Open Database"}, "ground_state": {"method": "r²SCAN", "program": "our DFT code", "energy_above_hull_meV_per_atom": 0, "magnetic_order_without_4f_moments": "none"}, "notes_on_the_results": {"notes": ["The remaining notes are on the crystal's structure and ground state.", "The ground state's Fermi level lies about 0.2 eV below a gap of about 1.1 eV, with 1 hole between them for every 15 atoms."]}, "run_times": {"this_property": ["Our DFT code, r²SCAN single point with Bader charges (15 atoms, 432 k-points): 18 s on 16 vCPUs (AMD EPYC)."]}}